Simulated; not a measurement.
{"formula": "ZnCl2", "space_group": "Pna2_1", "property": "lattice thermal conductivity", "of": {"temperature_K": 300}, "method": {"name": "the phonons' Boltzmann equation with three-phonon, four-phonon and isotope scattering, and wave-like tunnelling between branches, on forces from r²SCAN+rVV10", "program": "The DFT code, phono3py 4.13 and FourPhonon 1.3, with our own scripts for the force constants", "known_error": "In our test of r²SCAN near 300 K on 44 crystals that are bonded in three dimensions, it lay typically 13% above single crystals' measured values and 50% above polycrystals', and one in ten was off by a factor of 2."}, "notes": ["The conductivity is a mean over directions, for the perfect lattice as it is at 0 K, whether or not that survives to this temperature.", "The force constants were fitted to the forces in 118 randomly displaced supercells, with Born charges found by perturbation theory with r²SCAN.", "The strongest bonds set the cubic forces' share, which says little of a loosely held atom.", "The carriers' medians are weighted by the heat that each mode carries, and that of the free path needn't be the product of the other two. These medians follow whichever modes still carry the heat, so more scattering can raise them.", "Branches are counted from the lowest at each wavevector.", "The phonons' mesh has 891 wavevectors, and a listed mode's share of the heat is that of all its equivalent wavevectors together. The modes nearest Γ also stand for the longer waves that the mesh misses, so their shares, and those of the lowest frequencies, depend on the mesh. The four-phonon rates are sampled at random, so the lifetime and share of a mode that is scattered mostly that way can be far off.", "Tunnelling between branches is in the conductivity, and is left out of the shares of the heat and of the medians.", "An element's sites are numbered in the order in which the structure lists them.", "Wavevectors q are in the reciprocal axes of the conventional cell.", "The remaining notes are on the crystal's structure and ground state.", "The gap of a halide in r²SCAN+rVV10 is typically 25 to 35% too narrow, by our tests."], "structure": {"cell": {"a": 6.367, "b": 7.518, "c": 6.055}, "sites": [["Zn", "4a", 0.0839, 0.125, 0], ["Cl", "4a", 0.0751, 0.1259, 0.3755], ["Cl", "4a", 0.0807, 0.6268, 0.3744]], "relaxed_in": "r²SCAN+rVV10", "starting_structure": "a calculated one from the Materials Project"}, "values": {"conductivity_W_per_m_K": 0.93, "conductivity_by_axis_W_per_m_K": {"a": 0.95, "b": 0.79, "c": 1.1}, "isotopically_pure_conductivity_W_per_m_K": 0.94, "conductivity_in_100_nm_grains_W_per_m_K": 0.8, "conductivity_by_axis_within_one_100_nm_grain_W_per_m_K": {"a": 0.83, "b": 0.68, "c": 0.9}, "frequency_below_which_heat_is_carried_in_100_nm_grains_cm-1": {"50%": 37, "90%": 90}, "percent_of_heat_by_the_lowest_three_branches_in_100_nm_grains": 67, "lattice_thermal_diffusivity_mm2_per_s": 0.59, "isochoric_heat_capacity_MJ_per_m3_K": 1.59, "heat_carriers": {"median_free_path_nm": 8.9, "median_speed_km_per_s": 1.5, "median_lifetime_ps": 5.4, "percent_of_heat_capacity_that_carries_half_the_heat": 1.6}, "frequency_below_which_heat_is_carried_cm-1": {"50%": 33, "90%": 87}, "percent_of_heat_by_frequency_cm-1": {"0 to 20": 26, "20 to 40": 37, "40 to 60": 18, "60 to 80": 6, "80 to 100": 7, "100 to 120": 2, "over 120": 4}, "percent_of_heat_by_branch": {"1": 28, "2": 25, "3": 18, "4": 5, "5": 4, "6": 2, "7 to 36": 17}, "modes_that_carry_the_most_heat": [{"branch": 2, "at": "q = (0, 0, 1/11)", "equivalent_wavevectors": 2, "frequency_cm-1": 9, "speed_km_per_s": 1.8, "lifetime_ps": 76, "percent_of_heat": 1.7}, {"branch": 1, "at": "q = (1/9, 1/9, 1/11)", "equivalent_wavevectors": 8, "frequency_cm-1": 14, "speed_km_per_s": 1.7, "lifetime_ps": 24, "percent_of_heat": 1.6}, {"branch": 2, "at": "q = (1/9, 1/9, 1/11)", "equivalent_wavevectors": 8, "frequency_cm-1": 17, "speed_km_per_s": 2.2, "lifetime_ps": 15, "percent_of_heat": 1.6}, {"branch": 3, "at": "q = (0, 0, 1/11)", "equivalent_wavevectors": 2, "frequency_cm-1": 18, "speed_km_per_s": 3.6, "lifetime_ps": 16, "percent_of_heat": 1.4}, {"branch": 3, "at": "q = (0, 1/9, 0)", "equivalent_wavevectors": 2, "frequency_cm-1": 13, "speed_km_per_s": 2.5, "lifetime_ps": 32, "percent_of_heat": 1.4}, {"branch": 2, "at": "q = (0, 1/9, 1/11)", "equivalent_wavevectors": 4, "frequency_cm-1": 13, "speed_km_per_s": 2.0, "lifetime_ps": 28, "percent_of_heat": 1.4}, {"branch": 3, "at": "q = (0, 1/9, 1/11)", "equivalent_wavevectors": 4, "frequency_cm-1": 21, "speed_km_per_s": 3.0, "lifetime_ps": 12, "percent_of_heat": 1.4}, {"branch": 1, "at": "q = (0, 1/9, 0)", "equivalent_wavevectors": 2, "frequency_cm-1": 9, "speed_km_per_s": 1.8, "lifetime_ps": 62, "percent_of_heat": 1.4}], "heat_capacity_weighted_anharmonic_linewidth_percent_of_frequency": 3.0, "that_linewidth_without_four_phonon_scattering_percent": 1.6, "cubic_forces_at_classical_thermal_displacements_percent_of_harmonic": 24, "four_phonon_percent_of_heat_carrying_phonons_scattering": 21, "tunnelling_percent_of_conductivity": 15}, "ground_state": {"method": "r²SCAN+rVV10", "program": "dft", "energy_above_hull_meV_per_atom": 0, "magnetic_order": "none"}, "notes_on_the_results": {"notes": ["The conductivity would be 29% higher without four-phonon scattering, and unchanged in the relaxation-time approximation.", "Our own correction for the longest sound waves, which phono3py's mesh samples poorly, gives 8% of the conductivity.", "The grains' walls are taken to scatter every phonon. The conductivity in grains includes 0.14 W/(m K) of tunnelling, which was calculated again with the walls' scattering added to the modes' widths. The values by axis within one grain include tunnelling.", "Tunnelling isn't calculated again for the mean values without four-phonon scattering and with one isotope of each element, but is held at 0.14 W/(m K).", "By the fitted force constants, the lowest optical mode at Γ is 49 cm⁻¹, moving the atoms mostly along a, with 61% of its kinetic energy on Zn and 39% on Cl (31% on Cl2); and the lowest mode of the waves that double the cell, at q = (0, 0, 1/2), is 36 cm⁻¹, moving the atoms mostly along a, with 51% of its kinetic energy on Zn and 49% on Cl (26% on Cl2 and 23% on Cl1). Under 40 cm⁻¹ the fit can be off by tens of cm⁻¹, and can hide a weak instability. A mode can be low because its atoms are heavy, so these shares needn't show which atom is held most loosely.", "A separate calculation of its harmonic spectrum, by frozen waves, found no imaginary mode at its own wavevectors."]}, "run_times": {"this_property": ["Drawing of randomly displaced supercells: 1 s on 4 vCPUs (AMD EPYC).", "r²SCAN+rVV10 single point, 108 runs: from 4 s (48 atoms, 4 k-points) to 25 s (60 atoms, 2×2×2 k-mesh) on 16 vCPUs, summing to 15 min.", "r²SCAN+rVV10 single point, 14 runs (36 atoms, 4 k-points): 14 to 20 s each on 4 vCPUs (Intel Xeon), summing to 4.2 min.", "r²SCAN DFPT permittivity and Born charges with their ground state (12 atoms, 36 k-points, further k-points of its own for the field's response): 17 s on 16 vCPUs (Intel Xeon).", "phono3py and FourPhonon, phonon Boltzmann transport with three-phonon scattering and randomly sampled four-phonon processes, after a fit of force constants to given forces (12 atoms, 891 three-phonon q-points): 4.7 min on 16 vCPUs (AMD EPYC).", "Together these used 5.7 vCPU-hours."]}}